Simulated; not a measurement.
{"formula": "Ce2CdN2Se2", "space_group": "P4_2/nmc", "property": "band gap", "method": {"name": "HSE06, without phonons or spin–orbit coupling, but for the values that name the coupling", "program": "dft", "known_error": "In our three tests on gaps that end in an empty f level, HSE06 without spin–orbit coupling lay 0 to 1.1 eV above the measured optical gap."}, "notes": ["The change that spin–orbit coupling makes to the gap is from HSE06 made self-consistent with it."], "structure": {"origin_choice": 2, "cell": {"a": 3.954, "c": 18.704}, "sites": [["Ce", "4d", 0.25, 0.25, 0.0606], ["Cd", "2a", 0.75, 0.25, 0.75], ["N", "4c", 0.75, 0.25, 0.5009], ["Se", "4d", 0.25, 0.25, 0.3453]], "relaxed_in": "r²SCAN", "starting_structure": "a calculated one, made by putting other elements into a structure from the Materials Project or the Crystallography Open Database and relaxing it with the learned potential PET-OMat"}, "values": {"band_gap_eV": 1.91, "gap_type": "direct", "valence_top_at": "Γ", "conduction_bottom_at": "Γ", "least_direct_gap_eV": 1.91, "band_gap_with_spin_orbit_eV": 1.74, "least_direct_gap_with_spin_orbit_eV": 1.74}, "ground_state": {"method": "r²SCAN", "program": "dft", "energy_above_hull_meV_per_atom": 18, "band_gap_eV": 1.1, "magnetic_order": "none"}, "notes_on_the_results": {"notes": ["The conduction bands are as low at Z, to within 0.01 eV."]}, "run_times": {"this_property": ["HSE06 single point with band energies, 2 runs (14 atoms): 88 s (25 k-points, bands at 5 k-points) and 2.9 min (50 k-points, bands at 4 k-points) on 16 vCPUs (Intel Xeon).", "r²SCAN+SOC single point with band energies (14 atoms, 32 k-points, with a search for the band edges over many further k-points): 19 s on 16 vCPUs (Intel Xeon).", "HSE06+SOC single point with band energies (14 atoms, 25 k-points, bands at 2 k-points): 6.0 min on 16 vCPUs (Intel Xeon).", "Together these used 2.8 vCPU-hours."]}}